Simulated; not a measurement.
{"formula": "SrCu9Si2", "space_group": "I4_1/amd", "property": "relaxed structure and formation energy", "method": {"name": "r²SCAN", "program": "dft", "known_error": "On alloys and other crystals with few anions or none in our tests, it missed measured formation enthalpies by 0.05 eV per atom and volumes by 1.5% on average. Its competing phases and elements may have used any of our builds. Put on one zero, their energies agreed within 0.13 meV per atom in nine of ten, but about one magnetic run in fifty ended in another state."}, "notes": ["A learned potential took the relaxation's first steps, and DFT finished it. No distortion of lower symmetry was looked for, except any that an order of spins or orbitals brings, so the crystal may be unstable against one.", "The hull is built from a list of measured and predicted phases of these elements, in the same method. Most of those were relaxed by a learned potential and then loosely by DFT, which in a few left the potential's cell as it was.", "In our tests the cohesive energies of 22 transition metals missed by 0.4 eV per atom on average, and a compound carries its elements' errors in proportion.", "The states at the Fermi level are averaged over about 0.1 eV.", "A label such as Cu1 counts that element's sites, in the structure's order.", "The formation energy is relative to fcc Sr (ferromagnetic in r²SCAN, unlike the real metal; the moments lower that metal by about 8 meV per Sr atom), fcc Cu and diamond Si.", "Our list of phases has no other structure of this formula, so none was compared."], "values": {"formation_energy_eV_per_atom": -0.134, "energy_above_hull_meV_per_atom": 32, "cohesive_energy_eV_per_atom": 3.98, "band_gap_eV": 0.0, "states_at_fermi_level_per_eV_per_atom": 0.39, "unenhanced_sommerfeld_coefficient_mJ_per_K2_per_mol_of_atoms": 0.93, "density_g_per_cm3": 7.24, "volume_Å3_per_atom": 13.67, "magnetic_order": "none", "dimensions_of_bonding": 3, "is_polar": false, "nearest_neighbours_Å": {"Cu–Si": 2.38, "Sr–Cu": 3.18}, "neighbours": {"Sr": "18 Cu (8 at 3.18, 2 at 3.22 and 8 at 3.25 Å) and 4 Si at 3.49 Å", "Cu1": "4 Si at 2.65 Å, 8 Cu at 2.70 Å and 2 Sr at 3.22 Å", "Cu2": "2 Si at 2.38 and 2.47 Å, 8 Cu at 2.49 to 2.70 Å and 2 Sr at 3.18 and 3.25 Å", "Si": "10 Cu (4 at 2.38, 4 at 2.47 and 2 at 2.65 Å) and 2 Sr at 3.49 Å"}, "shortest_distances_of_other_pairs_Å": {"Si–Si": 3.92}, "lowest_mixture_of_other_formulas": [{"formula": "Cu", "share_of_atoms": 0.567}, {"formula": "SrCu9Si4", "space_group": "I4/mcm", "share_of_atoms": 0.233, "formation_energy_eV_per_atom": -0.243, "structure_is_from": "the Materials Project"}, {"formula": "Sr2CuSi3", "space_group": "Fmmm", "share_of_atoms": 0.2, "formation_energy_eV_per_atom": -0.549, "structure_is_from": "OQMD"}], "energy_above_that_mixture_meV_per_atom": 32}, "structure": {"origin_choice": 2, "cell": {"a": 10.097, "c": 6.437}, "sites": [["Sr", "4a", 0, 0.75, 0.125], ["Cu", "4b", 0, 0.25, 0.375], ["Cu", "32i", 0.1242, 0.0434, 0.1927], ["Si", "8d", 0, 0, 0.5]], "relaxed_in": "r²SCAN", "before_relaxation": {"source": "a calculated one from the Alexandria database", "space_group": "I4_1/amd", "origin_choice": 2, "cell": {"a": 10.23, "c": 6.482}, "sites": [["Sr", "4a", 0, 0.75, 0.125], ["Cu", "4b", 0, 0.25, 0.375], ["Cu", "32i", 0.1237, 0.0441, 0.1918], ["Si", "8d", 0, 0, 0.5]]}}, "notes_on_the_results": {"notes": ["The relaxed crystal is itself among the listed phases, one from Alexandria.", "No lower state came from starting with parallel spins."]}, "run_times": {"relaxation_and_ground_state": ["The learned potential PET-MAD, first guess at the structure, which DFT may not use (24 atoms): 13 s on 4 vCPUs (AMD EPYC).", "r²SCAN single point (24 atoms, 32 k-points, spin-polarised): 3 s on one H100 GPU.", "r²SCAN single point, 3 runs (24 atoms): from 18 s (96 k-points, light settings) to 87 s (320 k-points) on 4 vCPUs (Intel Xeon), summing to 2.6 min.", "r²SCAN single point (24 atoms, 96 k-points, spin-polarised, light settings): 8 s on 16 vCPUs (AMD EPYC).", "r²SCAN relaxation (24 atoms, 160 k-points, 5 steps): 91 s on 4 vCPUs (Intel Xeon).", "r²SCAN single point with band energies (24 atoms, 160 k-points, bands at 81 k-points): 53 s on 4 vCPUs (AMD EPYC 9R45).", "Together these used 23 vCPU-minutes and 3 s of an H100."]}}